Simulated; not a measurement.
{"formula": "Ca2La2Pt3", "space_group": "R-3m", "property": "optical response and colour of a metal", "method": {"name": "r²SCAN", "program": "dft", "known_error": "In our tests on 21 metals, its reflectance near 633 nm missed the measured one by 4 percentage points in the median, but by 19 to 28 in copper, TiN and AuAl₂, and in an earlier test by 38 in VN."}, "notes": ["The spectrum is that of independent particles, without local fields or spin–orbit coupling. The free electrons' damping isn't calculated, but taken as 0.1 eV. The transitions between bands are smeared by 0.1 eV, and their lifetimes, which would smooth peaks and dips, are left out.", "A reflectance is a flat surface's at normal incidence, and the colour is that of its mirror reflection in daylight. They and ε are means over polarisations. The film is free-standing and has that mean ε, and the sunlight is AM1.5G. The sphere is far smaller than the wavelength, and a value for a range is a mean over photon energy. The dip is the lowest clear local minimum from 390 to 750 nm, and its place is only rough.", "r²SCAN misplaces the f levels of La, so the transitions from or to them are unreliable.", "The lowest plasmon is taken as the first energy at which ε₁ rises through zero with an ε₂ under 2, or under 5 if that zero is sharp. The strongest peak of energy loss can lie far higher. Over 8 eV ε₁ often grazes zero, so the plasmon can be many eV wide, and another zero could have counted. Its energy hasn't been tested against measurement."], "values": {"unscreened_plasma_energy_of_free_electrons_eV": 3.59, "least_unscreened_plasma_energy_over_polarisations_eV": 3.09, "polarisation_of_plasmon_and_onset": "along c", "lowest_plasmon_eV": 10.98, "interband_onset_eV": null, "reflectance_percent": {"450 nm": 43, "550 nm": 38, "633 nm": 41, "650 nm": 46}, "permittivity_at_633_nm": {"ε1": -1.0, "ε2": 8.0}, "dip_in_reflectance": {"wavelength_nm": 610, "reflectance_percent": 35}, "interband_ε2": {"0.5 eV": 77, "0.75 eV": 31, "1 eV": 20, "1.25 eV": 14, "1.5 eV": 14, "2 eV": 7.8, "3 eV": 11, "5 eV": 8.5}, "plasmonic_quality_−ε1/ε2_at_633_nm": 0.13, "colour_CIELAB": {"L*": 68, "a*": 2, "b*": -5, "C*": 6}, "sunlight_absorbed_by_an_opaque_piece_percent": 47, "daylight_through_a_10_nm_film_percent": 42, "width_of_hyperbolic_range_eV": 0.0, "absorption_of_a_small_sphere_in_water_um2_per_um3": {"400 to 700 nm": 21, "700 to 1350 nm": 9.1}, "mean_interband_ε2_from_800_to_2500_nm": 26}, "structure": {"cell": {"a": 5.04, "c": 24.668}, "sites": [["Ca", "6c", 0, 0, 0.3689], ["La", "6c", 0, 0, 0.1203], ["Pt", "3a", 0, 0, 0], ["Pt", "6c", 0, 0, 0.2441]], "relaxed_in": "r²SCAN", "starting_structure": "a calculated one from the Alexandria database"}, "ground_state": {"method": "r²SCAN", "program": "dft", "energy_above_hull_meV_per_atom": 85, "magnetic_order": "none"}, "notes_on_the_results": {"notes": ["The free electrons' plasma energy is 3.59 eV (3.1 across c and 4.4 along c). The plasmon is given for light polarised along c, where the crystal conducts best. That polarisation's ε₁ first rises through zero at 3.55 eV, but with an ε₂ of 6.2 that is too damped to count as a plasmon. The lowest zero that is sharp, or has little loss, is the plasmon at 10.98 eV.", "Up to 8 eV, the mean ε₂ of the transitions between bands has local peaks of 11 at 2.6 eV and 9.1 at 5.5 eV. For light polarised along c, the ε₂ of the transitions between bands is already over 1 at 0.3 eV, the lowest energy that is looked at, so no onset is given. A clear window, in which it stays under 1 just above the plasmon, is looked for only where the plasmon lies under 5 eV.", "At 633 nm, by axis, ε is −0.41 + 6.5i across c and −2.2 + 11i along c. Depending on the polarisation, it reflects 36% across c and 49% along c, a contrast of 12 points by the unrounded values.", "Between 0.5 and 5 eV, a small sphere of it in water absorbs with its most prominent peak at 4.00 eV, where its cross-section for each volume is 49 μm² per μm³ and ε is 0.70 + 5.3i for the polarisation that absorbs most. The sphere's plasmon needs ε₁ near −3.5 and a small ε₂.", "From 1.98 eV to 3.54 eV, ε₁ is negative for one polarisation and positive for another, and that is the widest of several such stretches. But to count as hyperbolic it has to be larger in size than ε₂ in both, and no such range is 0.05 eV wide. Within that stretch it comes nearest at 2.82 eV, where ε is 3.7 + 11i across c and −3.4 + 10i along c."]}, "run_times": {"this_property": ["r²SCAN single point with independent-particle optics (7 atoms, 392 k-points, 149 bands, k·p interpolation between the k-points): 69 s on 4 vCPUs (Intel Xeon)."]}}